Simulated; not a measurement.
{"formula": "CuAlSnSe4", "space_group": "I-4", "property": "point defect", "of": {"defect": "Mg on Al's site"}, "method": {"name": "HSE06 supercell at one k-point, with the atoms held where r²SCAN+rVV10 left them after a search in PBEsol, and corrected for its size", "program": "VASP 6.6.1, with our DFT code for the band gap and the permittivities, and pydefect 0.10.1 for the correction"}, "notes": ["Charges from +1 to −1 were calculated, in a supercell of 56 atoms whose images lie 11.1 Å apart. There, at one mean-value k-point, away from Γ, VASP relaxed eight defect structures with PBEsol, and then, with r²SCAN+rVV10, the best at each charge that the defect held. A relaxation stops, often at its first step in the second functional, once it is predicted to gain under 4 meV more in the first or 8 meV in the second, and that gain is counted. One that runs out of steps may have up to 50 meV left. The size correction (after Kumagai and Oba) uses a static permittivity of 10.0 to 11.6 by axis.", "Only the nearest neighbours are listed, so longer bonds may be left out.", "A shallow level's depth isn't the hybrid's own, since the model takes its mass and permittivity from the study in r²SCAN.", "The remaining notes are on the crystal's structure and ground state.", "r²SCAN+rVV10 puts Cu's and Ag's filled d levels too high, so such a compound's gap is typically 0.6 to 1.1 eV too narrow, and can close."], "caution": "Some of these results are doubtful; see the notes after them.", "structure": {"cell": {"a": 5.561, "c": 11.12}, "sites": [["Cu", "2a", 0, 0, 0], ["Al", "2b", 0, 0, 0.5], ["Sn", "2c", 0, 0.5, 0.25], ["Se", "8g", 0.2257, 0.2719, 0.6244]], "relaxed_in": "r²SCAN+rVV10", "starting_structure": "a calculated one from the Materials Project"}, "values": {"host_band_gap_eV": 1.59, "stable_charges": [0, -1], "transition_levels": [{"charges": "0/-1", "above_valence_band_eV": 0.07, "below_conduction_band_eV": 1.52, "kind": "shallow acceptor"}]}, "ground_state": {"method": "r²SCAN+rVV10", "program": "our DFT code", "energy_above_hull_meV_per_atom": 11, "magnetic_order": "none"}, "notes_on_the_results": {"notes": ["VASP then ran HSE06 on two of the defect's structures and on the perfect cell, with the atoms held. Those are the states that were stable in r²SCAN or might become so, and the hybrid hasn't tested any other charge. The valence-band top is the perfect cell's highest level, moved by r²SCAN's step from its k-point to the true top, and the gap of 1.6 eV is HSE06's by our DFT code. These values leave out spin–orbit coupling, which narrows the ground state's gap by 0.04 eV.", "As the Fermi level rises through the gap, the defect's charge goes from 0 to −1. (0/−1) is shallow: no deeper state of its hole was found, and a hydrogen-like model with a calculated band mass of 0.57 free-electron masses binds it by roughly 0.07 eV. No positive state was found to be stable in the gap.", "Counting from the valence-band top, the study from r²SCAN+rVV10's energies, in the same gap, has (0/−1) shallow, about 0.07 eV from the valence-band top by a hydrogen-like model.", "At a charge of −1, it has 4 Se at 2.54 Å, where Al had 4 Se at 2.40 Å.", "In HSE06 some of the charge is in a band at a charge of 0, so that state is left out.", "These further numbers aren't settled. A state at a charge of 0 isn't counted, since some of the charge is in a band. If it is counted, then by HSE06's own states, at 0 and −1, (0/−1) lies 0.18 eV above the valence-band top. The energy of so spread a hole depends on the cell. At its one k-point, the perfect crystal's highest filled level lies 0.11 eV below the valence-band top, and the hole gains up to 0.10 eV by exchange with itself."], "on_the_method": {"known_error": "Only two deep acceptors' levels were checked, which were 0.06 and 0.13 eV deeper than measured."}}, "run_times": {"this_property": ["Our DFT code, r²SCAN single point, 2 runs (7 atoms): 9 s (4×4×4 k-mesh) and 14 s (245 k-points) on 4 vCPUs (AMD EPYC).", "Our DFT code, r²SCAN single point with band energies, 2 runs (7 atoms, 128 k-points): 9 s (bands at 3 k-points) and 23 s (bands at 126 k-points) on 4 vCPUs (AMD EPYC).", "Our DFT code, HSE06 single point with band energies (7 atoms, 5×5×5 k-mesh, bands at 2 k-points): 74 s on 16 vCPUs (Intel Xeon).", "Our DFT code, r²SCAN single point with band energies (7 atoms, 128 k-points, bands at 4 k-points): 13 s on 4 vCPUs (Intel Xeon).", "Our DFT code, r²SCAN DFPT Γ-point phonons, permittivity and Born charges with their ground state (7 atoms, 128 k-points, 432-point k-mesh for the density and further k-points of its own for the field's response): 2.2 min on 16 vCPUs (Intel Xeon).", "pydefect, finite-size charge corrections, 8 runs: 2 to 3 s each on 4 vCPUs (AMD EPYC), summing to 19 s.", "Its runs, timed or not, include those on the perfect crystal, and the semilocal search for the defect's structures."]}}